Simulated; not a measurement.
{"what": "The passage of one Mn atom through monolayer h-BN with no defect, at 2% biaxial tension.", "series": ["Metals through monolayer h-BN with no defect, at 2% biaxial tension (the metal changes)", "Mn through monolayer h-BN with no defect, under biaxial tension (the strain changes)"], "method": "Plane-wave PAW DFT in our DFT code, with a smooth cutoff about 510 eV, Gaussian smearing of 0.01 eV, a dipole correction and a search for lower electronic states at each minimum and top. Structures, and every value that names no other method, are from r²SCAN+rVV10 on Γ alone, at its own lattice constant. The values of HSE06+rVV10, rev-vdW-DF2, RPBE are single points at those structures, and not their own minima or saddles. HSE06's rVV10 has our DFT code's own fitted damping. RPBE has no dispersion. The periodic cell is neutral, with one guest, and the sheet free-standing, with no substrate, metal film or field. Energies are static, with no zero-point or thermal terms, and with collinear spin and no spin–orbit coupling.", "search": "The learned potential PET-MAD-S 1.6 proposed the structures: it dropped the atom on up to ten spots of each face (or of one, where they're alike) and put it at 16 random places in the sheet, all within 2.3 Å of the cell's middle, and relaxed 8 ways through, of which 3 had their minima relaxed in DFT. The minima and tops given here were then relaxed in r²SCAN+rVV10, with every atom free and the cell fixed, the tops by a climbing elastic band. The atom was also dropped on any of the usual sites that those lacked in r²SCAN+rVV10 itself. The path is the lowest over all those hops, which may be joined through copies by symmetry. Hops that looked far lower than the highest weren't climbed. No path was tried on which the atom stays behind in place of one of the sheet's, so a lower route may exist.", "lab_check": "The barriers are unchecked, as we found no measured one for a metal's passage through a known opening. Against related measurements, mostly on supported sheets or bulk crystals, r²SCAN+rVV10 missed two of our marks. Taking a top under the free atom's energy plus 0.3 eV as passable, it gave 4 of 5 reported outcomes (3 of them inferred with DFT's help), but not the only one that was blocked, Au at bilayer silica. For K on graphene it gave a binding 46% (0.46 eV) stronger, and a height just over 7% lower, than those on graphite, against marks of 25% and 7%. It met our marks on 6 bond lengths in graphene's holes (1.2% off on average; 4 are EXAFS fits of N-doped carbon powders) and on adatoms' sites and magnetism (5 of 6 right, but not Co's site).", "known_errors": "The search can miss a lower path or minimum. A second one, with other random starts and twice the effort, moved 5 of 58 random cases' barriers by over 0.1 eV: one down by 0.4 eV (53%), and four up by 8 to 14%. Another learned potential led DFT to a barrier over 0.1 eV lower in 2 of 27 (by 4 to 5%), and to such a deeper minimum in 1 of 28 (by 7% of its binding). Cells about twice as large moved 10 barriers by 0.05 eV on average (1.5% of their mean, but 45% of the smallest), and their binding energies by up to 7%, though the cases that depend most on the k-mesh weren't among them. In 4 cases VASP, on the same structures, differed by up to 0.02 eV in the barrier (at most 8%) and up to 0.13 eV in the binding energy (29% of that one).", "definitions": "A minimum counts if the guest has pulled none of the sheet's atoms from its place, or else only where no other was found. A landing is the lowest such one that an atom dropped from that side relaxed into, which can lie within the sheet, or at which the proposed paths stopped at over 0.5 Å from the middle on that side, if the way from there has the same top. A barrier is the path's top over that landing, so it leaves out the energy to get away again afterwards. The binding energy is the free atom's and the empty sheet's, less that of the deepest minimum that counts, which needn't lie on the path. A height is over the sheet's middle plane, as that lies about the atom. The solid metal is Mn started in its antiferromagnetic γ form, which in r²SCAN+rVV10 slides to bcc.", "empty_sheet": {"cell": "B36N36", "unstrained_lattice_constant_A": 2.499, "faces_are_alike": true, "widest_straight_channel_radius_to_the_nuclei_A": 1.47, "buckling_A": 0.0, "cell_moment_muB": {"r²SCAN+rVV10": 0.0, "HSE06+rVV10": 0.0, "rev-vdW-DF2": 0.0, "RPBE": 0.0}, "highest_filled_and_lowest_empty_level_from_the_upper_vacuum_eV": {"r²SCAN+rVV10": [-6.12, -0.92], "HSE06+rVV10": [-6.66, -1.05]}}, "free_atom_moment_muB": {"r²SCAN+rVV10": 5.0, "HSE06+rVV10": 5.0, "rev-vdW-DF2": 5.0, "RPBE": 5.0}, "energies": {"barrier_from_above_eV": {"r²SCAN+rVV10": 5.59, "HSE06+rVV10": 6.26, "rev-vdW-DF2": 5.54, "RPBE": 5.87}, "binding_energy_eV": {"r²SCAN+rVV10": 0.16, "HSE06+rVV10": 0.17, "rev-vdW-DF2": 0.16, "RPBE": -0.08}, "top_over_the_free_atom_eV": {"r²SCAN+rVV10": 5.43, "HSE06+rVV10": 6.08, "rev-vdW-DF2": 5.39, "RPBE": 5.95}, "deepest_minimum_over_the_solid_metal_eV": {"r²SCAN+rVV10": 3.29}, "top_over_the_solid_metal_eV": {"r²SCAN+rVV10": 8.88}}, "agreement": {"barrier_from_above": "The 4 functionals span 0.72 eV (13% of r²SCAN+rVV10's value), and agree on the sign.", "binding_energy": "The 4 functionals span 0.25 eV (156% of r²SCAN+rVV10's value), and differ in sign.", "top_over_the_free_atom": "The 4 functionals span 0.69 eV (13% of r²SCAN+rVV10's value), and agree on the sign."}, "rates": {"about": "log₁₀ of the passages a second of an atom at the upper landing, by Arrhenius's law with an assumed, and not calculated, attempt frequency of 10¹³ per second. It leaves out getting away on the far side, and the atom's leaving by easier ways.", "at_100_C": {"r²SCAN+rVV10": -62.5, "HSE06+rVV10": -71.5, "rev-vdW-DF2": -61.8, "RPBE": -66.3, "spread_in_decades": 9.7}, "at_400_C": {"r²SCAN+rVV10": -28.9, "HSE06+rVV10": -33.9, "rev-vdW-DF2": -28.5, "RPBE": -30.9, "spread_in_decades": 5.4}}, "landing_from_above": {"height_A": 3.44, "nearest_neighbours_A": {"N": [3.49], "B": [3.57]}, "guest_hirshfeld_moment_muB": 5.01, "guest_bader_charge_e": 0.05, "largest_move_of_a_sheet_atom_A": 0.02, "cell_moment_muB": {"r²SCAN+rVV10": 5.0, "HSE06+rVV10": 5.0, "rev-vdW-DF2": 5.0, "RPBE": 5.0}, "highest_filled_and_lowest_empty_level_from_the_upper_vacuum_eV": {"r²SCAN+rVV10": [-4.46, -2.68], "HSE06+rVV10": [-4.63, -1.51]}}, "top_of_the_path": {"height_A": -0.54, "nearest_neighbours_A": {"N": [1.82, 1.82, 2.03], "B": [2.06]}, "guest_hirshfeld_moment_muB": 3.89, "guest_bader_charge_e": 1.25, "sheet_bonds_opened": ["B–N from 1.47 to 3.18 Å", "B–N from 1.47 to 3.18 Å"], "largest_move_of_a_sheet_atom_A": 1.86, "cell_moment_muB": {"r²SCAN+rVV10": 5.0, "HSE06+rVV10": 5.0, "rev-vdW-DF2": 5.0, "RPBE": 5.0}, "highest_filled_and_lowest_empty_level_from_the_upper_vacuum_eV": {"r²SCAN+rVV10": [-4.37, -3.22], "HSE06+rVV10": [-5.3, -2.87]}, "energy_of_bending_the_sheet_alone_eV": 11.42}, "path": {"about": "From above to below, in r²SCAN+rVV10. Energies count from the landing from above, and the images' include the smearing's entropy.", "steps": [{"minimum_eV": 0.0, "height_A": 3.44, "nearest_neighbours_A": {"N": [3.49], "B": [3.57]}}, {"hop": "not climbed, as it looked far lower than the highest"}, {"minimum_eV": 0.33, "height_A": 2.15, "nearest_neighbours_A": {"B": [2.21]}}, {"hop": "climbed", "top_eV": 5.59, "images_height_A": [2.15, 2.16, 1.45, 0.94, -0.54, -1.74, -2.17, -3.48, -2.15], "images_eV": [0.33, 0.39, 4.54, 4.62, 5.59, 3.9, 0.33, 0.0, 0.33], "images_cell_moment_muB": [5.0, 5.0, 5.0, 5.0, 5.0, 5.0, 5.0, 5.0, 5.0], "its_dips_relaxed": [{"minimum_eV": 0.0, "height_A": -3.49, "nearest_neighbours_A": {"B": [3.5]}}]}, {"minimum_eV": 0.33, "height_A": -2.15, "nearest_neighbours_A": {"B": [2.21]}}, {"hop": "not climbed, as it looked far lower than the highest"}, {"minimum_eV": 0.0, "height_A": -3.44, "nearest_neighbours_A": {"N": [3.49], "B": [3.57]}}], "higher_paths_tops_eV": [5.91, 5.97]}, "structures": {"about": "Cartesian positions in Å, from r²SCAN+rVV10, of the guest and of 24 of the sheet's atoms about its way.", "cell": [[15.296, 0.0, 0.0], [-7.648, 13.247, 0.0], [0.0, 0.0, 14.0]], "empty": ["B 0.00 1.47 0.00", "N 1.27 0.74 0.00", "B -1.27 3.68 0.00", "N 0.00 2.94 0.00", "N -1.27 5.15 0.00", "B 2.55 -2.94 0.00", "B 1.27 -0.74 0.00", "N 2.55 -1.47 0.00", "B 2.55 1.47 0.00", "N 3.82 0.74 0.00", "B 1.27 3.68 0.00", "N 2.55 2.94 0.00", "N 1.27 5.15 0.00", "B 3.82 -0.74 0.00", "N -3.82 0.74 0.00", "B -2.55 -2.94 0.00", "B -3.82 -0.74 0.00", "N -2.55 -1.47 0.00", "B -2.55 1.47 0.00", "N -1.27 0.74 0.00", "N -2.55 2.94 0.00", "B 0.00 -2.94 0.00", "B -1.27 -0.74 0.00", "N 0.00 -1.47 0.00"], "landing_from_above": ["Mn -0.01 2.41 3.43", "B 0.00 1.47 -0.02", "N 1.27 0.74 -0.01", "B -1.28 3.68 -0.01", "N 0.00 2.94 -0.02", "N -1.27 5.15 -0.01", "B 2.55 -2.94 0.00", "B 1.27 -0.74 0.00", "N 2.55 -1.47 0.00", "B 2.55 1.47 0.00", "N 3.82 0.74 0.00", "B 1.28 3.68 -0.01", "N 2.55 2.94 -0.01", "N 1.27 5.15 0.00", "B 3.82 -0.74 0.00", "N -3.82 0.74 0.00", "B -2.55 -2.94 0.00", "B -3.82 -0.74 0.00", "N -2.55 -1.47 0.00", "B -2.55 1.47 0.00", "N -1.27 0.74 -0.01", "N -2.55 2.94 -0.01", "B 0.00 -2.94 0.00", "B -1.27 -0.74 0.00", "N 0.00 -1.47 0.00"], "top_of_the_path": ["Mn 0.00 1.51 -0.23", "B 0.00 2.20 1.71", "N 1.55 0.60 -0.56", "B -1.35 3.78 0.29", "N 0.00 3.27 0.79", "N -1.30 5.20 0.07", "B 2.57 -2.98 -0.10", "B 1.35 -0.80 -0.36", "N 2.60 -1.54 -0.14", "B 2.64 1.41 -0.13", "N 3.90 0.71 0.02", "B 1.35 3.78 0.29", "N 2.54 2.94 0.10", "N 1.30 5.20 0.07", "B 3.86 -0.77 -0.04", "N -3.90 0.71 0.02", "B -2.57 -2.98 -0.10", "B -3.86 -0.77 -0.05", "N -2.60 -1.54 -0.14", "B -2.64 1.41 -0.13", "N -1.55 0.60 -0.56", "N -2.54 2.94 0.09", "B 0.00 -2.95 -0.20", "B -1.35 -0.80 -0.37", "N 0.00 -1.49 -0.35"]}, "run_times": ["relaxation with r²SCAN+rVV10 in our DFT code (2 atoms): 4 s on 8 vCPUs (AMD EPYC).", "starting structures, relaxed by the learned potential PET-MAD-S 1.6 (72 atoms): 57 s on 4 vCPUs (AMD EPYC).", "r²SCAN+rVV10 relaxations in our DFT code, with searches for lower electronic states, 11 runs (72 to 73 atoms): 24 to 1,348 s each on 16 vCPUs (AMD EPYC, Intel Xeon).", "a search for resting places and paths, by the learned potential PET-MAD-S 1.6 (73 atoms): 763 s on 8 vCPUs (AMD EPYC).", "r²SCAN+rVV10 climbing elastic band in our DFT code, with a search for lower electronic states at its top, 4 runs (73 atoms): 841 to 2,017 s each on 16 vCPUs (AMD EPYC, Intel Xeon).", "single points in our DFT code, with searches for lower electronic states, by r²SCAN+rVV10, rev-vdW-DF2, RPBE, 4 runs (1 to 73 atoms): 64 to 167 s each on 16 vCPUs (AMD EPYC).", "HSE06+rVV10 single point in our DFT code, started from r²SCAN+rVV10's, with searches for lower electronic states, 2 runs (73 atoms): 18 to 21 s each on one H100.", "single points in our DFT code, with searches for lower electronic states, by r²SCAN+rVV10 (72 atoms): 67 s on 16 vCPUs (AMD EPYC).", "HSE06+rVV10 single point in our DFT code, started from r²SCAN+rVV10's, with searches for lower electronic states, 2 runs (1 to 72 atoms): 12 to 16 s each on one H200.", "r²SCAN+rVV10 relaxation of the solid metal in our DFT code (2 atoms): 24 s on 8 vCPUs (AMD EPYC)."]}